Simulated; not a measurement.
{"material": "NiB on BP(001)", "family": "metallic compounds on III–V and II–VI semiconductors", "design": {"semiconductor": "BP", "face": "(001)", "contact": "NiB"}, "name": "NiB on BP(001)", "semiconductor": "BP", "semiconductor_face": "(001)", "contact": "NiB", "contact_structure": "relaxed from COD 9008947", "contact_space_group": "Cmcm", "spin": "none, so any magnetic order is left out", "terminating_element": null, "segregated_element": null, "method": "Periodic cells of alternating semiconductor and contact, each with two interfaces and its own orientation of the contact, which takes the strain. The learned potential PET-MAD chose each cell's endings and arrangement. Our DFT code then relaxed all but the semiconductor's middle in r²SCAN (PAW, 480 eV). A barrier joins r²SCAN's Fermi level to the bulk's HSE06 band edges through the electrostatic potential in that middle, with spin–orbit coupling in the valence edge. It and the interface energy are means of the cell's two interfaces. The interface energy is against the bulk semiconductor and the strained contact, whose strain energy is the learned potential's, at the chemical potentials given, which are in the middle of any range that is left free, and against the pure element for any added atoms. That with no reservoir has each cell at the potentials that favour it least, of those that the two crystals allow. A relaxation has settled once its forces are under 0.12 eV/Å and the next step promises under 0.03 eV, or once they are under 0.35 eV/Å and two steps have gained under 0.03 eV.", "check_against_measurements": {"summary": "This method failed its comparison with measurements on such contacts. Against 47 published barriers of cleanly laid contacts on III–V crystals, nearly all pure metals and two on an antimony-covered face, it was 0.30 eV off (root mean square), and 0.19 eV too low on average. The difference between two contacts on one crystal was 0.22 eV off, which is worse than the 0.17 eV of predicting none, though the difference between two semiconductors under one metal did beat that. These compounds, the ordered alloys and interface energies are unchecked. So these values are this method's, and aren't known to be a real contact's.", "properties": {}}, "notes": ["with one cell, the barrier is that of the arrangement found, and another search could give a different one", "every interface is clean and at 0 K; the search lets the outer 3 to 4 Å of each crystal mix, which for a reactive metal can take up most or all of the contact, as that may be only 11 Å thick", "the search is short and can miss the lowest arrangement, and the barriers have no image lowering or band bending", "the k-mesh is shifted to leave out the zone's centre, so states at a band's very edge aren't sampled; a negative barrier means that the Fermi level lies in the band, and its size is rough", "VASP supplied the band edges' small steps from the k-mesh to the true extrema, and the spin–orbit shift"], "electron_barrier_eV": 1.17, "hole_barrier_eV": 0.78, "hse06_band_gap_eV": 1.95, "interface_energy_J_per_m2": 1.23, "interface_energy_with_no_reservoir_J_per_m2": 1.8, "values_are": "means over the cells", "cells_without_a_result": 0, "barrier_standard_error_eV": 0.14, "barrier_standard_error_is": "from the 0.14 eV by which such a contact's cells usually scatter", "chemical_potentials_against_the_elements_eV": {"B": -0.25, "P": -0.72, "Ni": -0.25}, "cells": [{"contact_face": "(021)", "contact_strains_percent": [3.6, -3.7], "area_angstrom2": 41.1, "formula": "B72Ni36P48", "electron_barrier_eV": 1.17, "hole_barrier_eV": 0.78, "interface_energy_J_per_m2": 1.23, "k_mesh": [4, 4, 1], "largest_force_eV_per_angstrom": 0.063, "relaxation_settled": true, "thickest_mixed_layer_angstrom": 0.0, "contact_atoms": 64, "contact_atoms_over_3.6_angstrom_from_the_semiconductors": 42, "structure_from_the_learned_potential": {"lattice_angstrom": [[6.409, 0.0, 0.0], [0.0, 6.409, 0.0], [1.25, 1.247, 39.647]], "species": ["B", "B", "B", "Ni", "Ni", "Ni", "Ni", "Ni", "Ni", "B", "B", "B", "B", "B", "Ni", "Ni", "Ni", "Ni", "Ni", "Ni", "P", "P", "P", "P", "B", "B", "B", "B", "P", "P", "P", "P", "B", "B", "B", "B", "P", "P", "P", "P", "B", "B", "B", "B", "P", "P", "P", "P", "B", "B", "B", "B", "P", "P", "P", "P", "B", "B", "B", "B", "P", "P", "P", "P", "B", "B", "B", "B", "P", "P", "P", "P", "B", "B", "B", "B", "P", "P", "P", "P", "B", "B", "B", "B", "P", "P", "P", "P", "B", "B", "B", "B", "P", "P", "P", "P", "B", "B", "B", "B", "P", "P", "P", "P", "B", "B", "B", "B", "P", "P", "P", "P", "Ni", "Ni", "Ni", "Ni", "Ni", "Ni", "B", "B", "B", "B", "B", "Ni", "Ni", "Ni", "Ni", "Ni", "Ni", "B", "B", "B", "B", "B", "B", "Ni", "Ni", "Ni", "Ni", "Ni", "Ni", "B", "B", "B", "B", "B", "B", "Ni", "Ni", "Ni", "Ni", "Ni", "Ni", "B", "B", "B"], "cartesian_positions_angstrom": [[3.003, 5.884, -17.258], [0.879, 1.59, -17.242], [5.147, 3.754, -17.228], [2.88, 1.45, -16.499], [0.682, 3.567, -16.452], [4.973, 5.715, -16.441], [3.183, 3.967, -16.359], [1.116, 6.115, -16.33], [5.401, 1.778, -16.226], [5.202, 3.854, -15.456], [3.065, 5.938, -15.449], [0.937, 1.599, -15.426], [2.031, 2.887, -14.957], [4.349, 0.684, -14.832], [3.945, 2.677, -14.402], [1.908, 4.761, -14.288], [6.296, 0.305, -14.144], [2.39, 0.902, -14.133], [4.38, 5.16, -14.105], [0.081, 3.047, -14.093], [0.023, 4.835, -12.712], [6.394, 1.639, -12.436], [3.197, 4.288, -12.41], [3.232, 1.995, -12.331], [4.847, 4.768, -11.408], [1.57, 4.774, -11.384], [1.58, 1.644, -11.31], [4.828, 1.633, -11.284], [1.629, 6.394, -10.266], [4.797, 6.381, -10.266], [1.55, 3.227, -10.161], [4.858, 3.228, -10.162], [0.006, 6.394, -9.117], [3.211, 6.395, -9.1], [3.205, 3.226, -9.074], [6.41, 3.217, -9.004], [3.209, 1.599, -7.963], [0.003, 1.583, -7.945], [3.206, 4.816, -7.937], [0.005, 4.826, -7.923], [4.808, 1.593, -6.812], [1.609, 1.592, -6.812], [4.808, 4.819, -6.799], [1.608, 4.817, -6.796], [1.608, 0.002, -5.663], [1.605, 3.202, -5.677], [4.804, 0.002, -5.663], [4.809, 3.203, -5.678], [3.207, 3.204, -4.538], [3.206, 0.002, -4.528], [6.411, 3.204, -4.539], [6.41, 0.002, -4.533], [3.205, 4.807, -3.399], [3.205, 1.602, -3.399], [6.409, 4.807, -3.399], [6.409, 1.602, -3.399], [4.807, 1.602, -2.266], [4.807, 4.807, -2.266], [1.602, 1.602, -2.266], [1.602, 4.807, -2.266], [4.807, 3.205, -1.133], [4.807, 0.0, -1.133], [1.602, 3.205, -1.133], [1.602, 0.0, -1.133], [0.0, 0.0, 0.0], [0.0, 3.205, 0.0], [3.205, 0.0, 0.0], [3.205, 3.205, 0.0], [0.0, 1.602, 1.133], [0.0, 4.807, 1.133], [3.205, 1.602, 1.133], [3.205, 4.807, 1.133], [1.602, 4.807, 2.266], [1.602, 1.602, 2.266], [4.807, 4.807, 2.266], [4.807, 1.602, 2.266], [1.602, 0.0, 3.399], [1.602, 3.205, 3.399], [4.807, 0.0, 3.399], [4.807, 3.205, 3.399], [3.206, 3.205, 4.539], [3.206, -0.001, 4.54], [-0.001, 3.206, 4.528], [-0.002, -0.0, 4.534], [3.207, 4.806, 5.678], [3.206, 1.602, 5.677], [-0.002, 4.802, 5.664], [-0.002, 1.607, 5.662], [1.592, 4.804, 6.798], [1.591, 1.604, 6.798], [4.817, 1.605, 6.811], [4.817, 4.803, 6.814], [1.581, 6.408, 7.923], [1.592, 3.204, 7.937], [4.825, 0.0, 7.944], [4.81, 3.202, 7.963], [3.191, 0.001, 9.004], [3.183, 3.208, 9.075], [0.014, 3.201, 9.1], [0.014, 6.404, 9.118], [3.181, 1.553, 10.161], [3.181, 4.861, 10.161], [0.026, 1.614, 10.264], [0.013, 4.782, 10.267], [4.775, 1.584, 11.284], [4.763, 4.83, 11.31], [1.633, 4.838, 11.383], [1.639, 1.564, 11.408], [4.413, 3.178, 12.331], [2.117, 3.212, 12.41], [4.766, 0.016, 12.436], [1.567, 6.385, 12.708], [3.354, 6.331, 14.094], [1.244, 2.029, 14.105], [5.503, 4.022, 14.131], [6.1, 0.114, 14.144], [1.642, 4.503, 14.287], [3.726, 2.469, 14.4], [5.717, 2.06, 14.83], [3.512, 4.379, 14.956], [4.801, 5.472, 15.426], [0.465, 3.343, 15.448], [2.547, 1.208, 15.456], [4.626, 1.01, 16.226], [0.286, 5.293, 16.332], [2.436, 3.228, 16.359], [0.689, 1.437, 16.442], [2.837, 5.728, 16.454], [4.955, 3.529, 16.498], [2.649, 1.261, 17.228], [4.812, 5.528, 17.241], [0.52, 3.403, 17.257], [1.712, 4.611, 17.786], [3.841, 2.433, 17.778], [6.001, 0.319, 17.765], [5.843, 2.303, 18.582], [1.566, 0.175, 18.574], [3.708, 4.444, 18.58], [4.08, 0.536, 18.73], [6.22, 4.814, 18.783], [1.935, 2.687, 18.778], [1.798, 4.671, 19.567], [3.939, 2.532, 19.552], [6.069, 0.403, 19.55], [2.982, 5.855, 20.08], [5.122, 3.714, 20.094], [0.842, 1.585, 20.097], [0.712, 3.576, 20.919], [2.844, 1.436, 20.865], [4.97, 5.722, 20.871], [5.356, 1.812, 21.066], [1.075, 6.088, 21.074], [3.215, 3.946, 21.068], [3.045, 5.939, 21.861], [5.224, 3.81, 21.867], [0.929, 1.65, 21.882]]}, "structure_relaxed_in_r2scan": {"lattice_angstrom": [[6.409, 0.0, 0.0], [0.0, 6.409, 0.0], [1.215, 1.227, 39.681]], "species": ["B", "B", "B", "Ni", "Ni", "Ni", "Ni", "Ni", "Ni", "B", "B", "B", "B", "B", "Ni", "Ni", "Ni", "Ni", "Ni", "Ni", "P", "P", "P", "P", "B", "B", "B", "B", "P", "P", "P", "P", "B", "B", "B", "B", "P", "P", "P", "P", "B", "B", "B", "B", "P", "P", "P", "P", "B", "B", "B", "B", "P", "P", "P", "P", "B", "B", "B", "B", "P", "P", "P", "P", "B", "B", "B", "B", "P", "P", "P", "P", "B", "B", "B", "B", "P", "P", "P", "P", "B", "B", "B", "B", "P", "P", "P", "P", "B", "B", "B", "B", "P", "P", "P", "P", "B", "B", "B", "B", "P", "P", "P", "P", "B", "B", "B", "B", "P", "P", "P", "P", "Ni", "Ni", "Ni", "Ni", "Ni", "Ni", "B", "B", "B", "B", "B", "Ni", "Ni", "Ni", "Ni", "Ni", "Ni", "B", "B", "B", "B", "B", "B", "Ni", "Ni", "Ni", "Ni", "Ni", "Ni", "B", "B", "B", "B", "B", "B", "Ni", "Ni", "Ni", "Ni", "Ni", "Ni", "B", "B", "B"], "cartesian_positions_angstrom": [[3.013, 5.872, -17.269], [0.885, 1.593, -17.241], [5.163, 3.76, -17.238], [2.897, 1.459, -16.542], [0.711, 3.584, -16.451], [5.0, 5.735, -16.474], [3.204, 3.955, -16.376], [1.12, 6.111, -16.335], [5.406, 1.791, -16.236], [5.215, 3.862, -15.474], [3.088, 5.926, -15.49], [0.944, 1.602, -15.444], [2.053, 2.878, -14.957], [4.368, 0.699, -14.843], [3.952, 2.67, -14.392], [1.905, 4.761, -14.323], [6.322, 0.28, -14.13], [2.409, 0.882, -14.165], [4.37, 5.161, -14.138], [0.081, 3.031, -14.097], [0.021, 4.834, -12.686], [6.38, 1.628, -12.441], [3.182, 4.314, -12.43], [3.218, 1.995, -12.356], [4.837, 4.763, -11.415], [1.559, 4.78, -11.389], [1.566, 1.646, -11.321], [4.814, 1.628, -11.299], [1.62, 6.399, -10.263], [4.79, 6.379, -10.263], [1.543, 3.229, -10.167], [4.846, 3.218, -10.172], [-0.0, 6.396, -9.119], [3.204, 6.392, -9.1], [3.198, 3.224, -9.082], [6.4, 3.215, -9.014], [3.204, 1.598, -7.965], [-0.004, 1.583, -7.945], [3.201, 4.813, -7.939], [-0.002, 4.826, -7.927], [4.802, 1.594, -6.813], [1.604, 1.592, -6.815], [4.803, 4.817, -6.801], [1.603, 4.816, -6.801], [1.606, 0.001, -5.666], [1.601, 3.202, -5.679], [4.801, 0.003, -5.665], [4.807, 3.203, -5.677], [3.204, 3.203, -4.54], [3.204, 0.002, -4.529], [6.41, 3.203, -4.539], [6.409, 0.002, -4.535], [3.205, 4.807, -3.399], [3.205, 1.602, -3.399], [6.409, 4.807, -3.399], [6.409, 1.602, -3.399], [4.807, 1.602, -2.266], [4.807, 4.807, -2.266], [1.602, 1.602, -2.266], [1.602, 4.807, -2.266], [4.807, 3.205, -1.133], [4.807, 0.0, -1.133], [1.602, 3.205, -1.133], [1.602, 0.0, -1.133], [0.0, 0.0, 0.0], [0.0, 3.205, 0.0], [3.205, 0.0, 0.0], [3.205, 3.205, 0.0], [0.0, 1.602, 1.133], [0.0, 4.807, 1.133], [3.205, 1.602, 1.133], [3.205, 4.807, 1.133], [1.602, 4.807, 2.266], [1.602, 1.602, 2.266], [4.807, 4.807, 2.266], [4.807, 1.602, 2.266], [1.602, 0.0, 3.399], [1.602, 3.205, 3.399], [4.807, 0.0, 3.399], [4.807, 3.205, 3.399], [3.206, 3.206, 4.539], [3.206, 0.001, 4.538], [-0.001, 3.206, 4.528], [-0.002, 0.001, 4.534], [3.206, 4.809, 5.678], [3.205, 1.604, 5.677], [-0.002, 4.804, 5.665], [-0.004, 1.61, 5.664], [1.593, 4.808, 6.799], [1.591, 1.608, 6.799], [4.814, 1.608, 6.812], [4.816, 4.808, 6.814], [1.584, 6.413, 7.924], [1.596, 3.21, 7.937], [4.826, 0.005, 7.944], [4.811, 3.208, 7.962], [3.193, 0.01, 9.011], [3.184, 3.213, 9.078], [0.016, 3.207, 9.097], [0.014, 6.412, 9.117], [3.192, 1.566, 10.169], [3.182, 4.868, 10.164], [0.031, 1.622, 10.259], [0.012, 4.79, 10.26], [4.782, 1.597, 11.294], [4.765, 4.845, 11.317], [1.63, 4.852, 11.385], [1.647, 1.574, 11.411], [4.417, 3.193, 12.351], [2.097, 3.229, 12.425], [4.783, 0.032, 12.436], [1.576, 6.392, 12.682], [3.379, 6.335, 14.091], [1.249, 2.045, 14.132], [5.528, 4.008, 14.157], [6.13, 0.094, 14.125], [1.649, 4.512, 14.315], [3.739, 2.465, 14.384], [5.711, 2.05, 14.836], [3.532, 4.364, 14.951], [4.809, 5.473, 15.437], [0.484, 3.33, 15.482], [2.548, 1.202, 15.467], [4.62, 1.013, 16.229], [0.302, 5.299, 16.328], [2.456, 3.214, 16.368], [0.677, 1.419, 16.467], [2.828, 5.708, 16.444], [4.952, 3.523, 16.533], [2.652, 1.258, 17.23], [4.82, 5.536, 17.234], [0.541, 3.408, 17.261], [1.706, 4.598, 17.803], [3.837, 2.419, 17.793], [5.995, 0.3, 17.785], [5.851, 2.298, 18.585], [1.578, 0.177, 18.58], [3.71, 4.446, 18.578], [4.072, 0.523, 18.764], [6.2, 4.797, 18.797], [1.932, 2.668, 18.806], [1.801, 4.671, 19.566], [3.942, 2.53, 19.556], [6.072, 0.397, 19.554], [2.969, 5.839, 20.106], [5.109, 3.698, 20.116], [0.833, 1.568, 20.118], [0.707, 3.568, 20.908], [2.842, 1.44, 20.875], [4.971, 5.708, 20.866], [5.34, 1.789, 21.087], [1.052, 6.062, 21.093], [3.192, 3.931, 21.094], [3.04, 5.933, 21.869], [5.219, 3.802, 21.88], [0.928, 1.645, 21.887]]}}], "notes_on_the_results": {"notes": ["the search could add or remove atoms at the chemical potentials given, as if from a reservoir, and the interface energy includes what that gained; had the two crystals been their only source, with pure elements left over, the same cells would give 1.80 J/m², or less if those elements reacted in turn"]}, "run_times": ["structure search with the learned potential PET-MAD, 2 runs (155 to 156 atoms): 698 to 1,478 s each on 16 vCPUs (AMD EPYC).", "r²SCAN relaxation in our DFT code (156 atoms): 104 s on 16 vCPUs (Intel Xeon).", "r²SCAN single point in our DFT code (156 atoms): 729 s on 16 vCPUs (Intel Xeon)."]}